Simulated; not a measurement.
{"formula": "LaCoN3", "space_group": "C2/m", "property": "relaxed structure and formation energy", "method": {"name": "r²SCAN", "program": "dft", "known_error": "On compounds other than oxides and halides in our tests, it missed measured formation enthalpies by 0.06 eV per atom and volumes by 1.6% on average. Its competing phases and elements may have used any of our builds. Put on one zero, their energies agreed within 0.13 meV per atom in nine of ten, but about one magnetic run in fifty ended in another state."}, "notes": ["A learned potential took the relaxation's first steps, and DFT finished it. No distortion of lower symmetry was looked for, except any that an order of spins or orbitals brings, so the crystal may be unstable against one.", "The hull is built from a list of measured and predicted phases of these elements, in the same method. Most of those were relaxed by a learned potential and then loosely by DFT, which in a few left the potential's cell as it was.", "In our tests the cohesive energies of 22 transition metals missed by 0.4 eV per atom on average, and a compound carries its elements' errors in proportion.", "A label such as N1 counts that element's sites, in the structure's order.", "Our list of phases has no other structure of this formula, so none was compared.", "The relaxed crystal is itself among the listed phases, one from the Materials Project.", "r²SCAN puts the magnetic metals Cr, Fe and Co too low in energy beside many of their compounds, so this crystal's energy above the hull may be too high."], "caution": "Some of these results are doubtful; see the notes after them.", "values": {"formation_energy_eV_per_atom": -0.606, "energy_above_hull_meV_per_atom": 36, "cohesive_energy_eV_per_atom": 5.21, "band_gap_eV": 0.68, "gap_is_direct": false, "least_direct_gap_eV": 0.7, "density_g_per_cm3": 5.07, "volume_Å3_per_atom": 15.71, "magnetic_order": "none", "dimensions_of_bonding": 3, "is_polar": false, "nearest_neighbours_Å": {"N–N": 1.17, "Co–N": 1.66, "La–N": 2.43}, "neighbours": {"La": "6 N (3 at 2.43 to 2.47 and 3 at 2.79 to 3.05 Å), 3 Co (2 at 3.07 and 1 at 3.09 Å) and 2 La at 3.73 Å [distorted LaN₆ trigonal prism; 3 more N at 3.54 Å]", "Co": "3 N (1 at 1.66, 1 at 1.84 and 1 at 1.89 Å), 1 Co at 2.27 Å and 3 La (2 at 3.07 and 1 at 3.09 Å) [CoN₃ trigonal plane]", "N1": "1 N at 1.17 Å and 2 La at 2.79 Å", "N2": "2 Co at 1.84 and 1.89 Å (75° apart) and 3 La (1 at 2.43 and 2 at 2.47 Å)", "N3": "1 N at 1.17 Å, 1 Co at 1.66 Å (N–N–Co 179°) and 1 La at 3.05 Å"}, "lowest_mixture_of_other_formulas": [{"formula": "La2CoN3", "space_group": "Immm", "share_of_atoms": 0.6, "formation_energy_eV_per_atom": -1.063, "structure_is_from": "OQMD"}, {"formula": "N2", "space_group": "Pa-3", "share_of_atoms": 0.3, "formation_energy_eV_per_atom": -0.016, "structure_is_from": "the Materials Project"}, {"formula": "Co", "share_of_atoms": 0.1}], "energy_above_that_mixture_meV_per_atom": 36}, "structure": {"cell": {"a": 10.707, "b": 4.047, "c": 7.445, "beta": 103.04}, "sites": [["La", "4i", 0.1645, 0, 0.2996], ["Co", "4i", 0.4587, 0, 0.3457], ["N", "4i", 0.3506, 0, 0.9617], ["N", "4i", 0.3669, 0, 0.5266], ["N", "4i", 0.3943, 0, 0.1207]], "relaxed_in": "r²SCAN", "before_relaxation": {"source": "a calculated one from the Materials Project", "space_group": "C2/m", "cell": {"a": 10.719, "b": 4.04, "c": 7.447, "beta": 103.31}, "sites": [["La", "4i", 0.1643, 0, 0.2997], ["Co", "4i", 0.4586, 0, 0.3454], ["N", "4i", 0.3505, 0, 0.9594], ["N", "4i", 0.3666, 0, 0.5261], ["N", "4i", 0.3941, 0, 0.1198]]}}, "notes_on_the_results": {"notes": ["With a gap as narrow as this crystal's, r²SCAN can put the wrong valley lowest, as it does in Ge.", "Through its 6 N, La shares edges with 4 La and 1 Co, and corners with 5 Co. Through its 3 N, Co shares edges with 1 La and 1 Co, and corners with 5 La.", "The formation energy is relative to double hcp La, ferromagnetic fcc Co (lower in r²SCAN than its usual form) and N₂ molecules.", "No lower state came from starting with parallel or opposed spins.", "The band gap is indirect, from a point near k = (1, 0.23, −0.48) to the zone-boundary point k = (0.5, 0.5, 0). The least direct gap lies at a point near k = (0.95, 0, 0.13). Here k is in the reciprocal axes of the conventional cell.", "At its size, the gap in r²SCAN is typically 20 to 40% too narrow, by our tests, and can be under half the real one."]}, "run_times": {"relaxation_and_ground_state": ["r²SCAN single point, 12 runs: from 8 s (10 atoms, 72 k-points, light settings) to 40 s (20 atoms, 120 k-points, spin-polarised, light settings) on 4 vCPUs, summing to 5.0 min.", "r²SCAN relaxation, 4 runs (10 atoms): from 17 s (120 k-points, 8 steps) to 1.7 min (240 k-points, spin-polarised, 8 steps) on 4 vCPUs, summing to 3.8 min.", "r²SCAN relaxation (20 atoms, 60 k-points, spin-polarised, 11 steps): 46 s on 16 vCPUs (AMD EPYC).", "r²SCAN relaxation (20 atoms, 60 k-points, spin-polarised, 11 steps): 7 s on one H100 GPU.", "r²SCAN single point with band energies, 2 runs (10 atoms, 162 k-points): 12 s (bands at 234 k-points) and 14 s (bands at 69 k-points) on 4 vCPUs (AMD EPYC 9R45).", "Together these used 49 vCPU-minutes and 7 s of an H100."]}}